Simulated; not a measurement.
{"formula": "BaCaAu2Al2", "space_group": "P-3m1", "property": "Bader charges", "method": {"name": "r²SCAN, with Bader's analysis of the density", "program": "our DFT code", "known_error": "In our tests on over 100 crystals, our DFT code's and VASP's mean charges of an element differed by 0.01 e in the median, and by about 0.3 e at most, in perchlorates, where our DFT code's match a calculation with all the electrons."}, "notes": ["A Bader charge is not an oxidation state: in a salt it's usually smaller, and in an alloy it also counts how the atoms share the space.", "Our own script averages the atoms' charges, and gives any maximum of the density on a bond between two like atoms of a non-metal or metalloid to those atoms.", "Electrons between the atoms, as in an electride, count as an atom's unless the density has a maximum there.", "The values leave out spin–orbit coupling."], "structure": {"cell": {"a": 4.593, "c": 8.298}, "sites": [["Ba", "1a", 0, 0, 0], ["Ca", "1b", 0, 0, 0.5], ["Au", "2d", "1/3", "2/3", 0.3035], ["Al", "2d", "1/3", "2/3", 0.6959]], "relaxed_in": "r²SCAN", "starting_structure": "a calculated one from the Alexandria database"}, "values": {"mean_charges_e": {"Ba": 1.29, "Ca": 1.37, "Au": -2.23, "Al": 0.89}, "mean_basin_volumes_Å3": {"Ba": 29.6, "Ca": 12.9, "Au": 37.7, "Al": 16.9}}, "ground_state": {"method": "r²SCAN", "program": "our DFT code", "energy_above_hull_meV_per_atom": 87, "magnetic_order": "none"}, "run_times": {"this_property": ["Our DFT code, r²SCAN single point with Bader charges (6 atoms, 726 k-points): 13 s on 4 vCPUs (AMD EPYC)."]}}